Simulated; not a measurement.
{"formula": "Sc5PTe4", "space_group": "R-3m", "property": "orbital make-up of the electronic states", "method": {"name": "r²SCAN, with Löwdin's projections of the states", "program": "our DFT code", "known_error": "In our tests on 61 crystals, our DFT code and VASP agreed within 0.05 eV on a centre and 1 point on a share nine times in ten, but another choice of orbitals often changes a share by 10 to 60% of itself, and typically moves a centre by 0.1 eV, or by 0.3 for an early metal's d and 0.7 for a metal's p."}, "notes": ["Our DFT code projects the states on free atoms' orbitals, made orthogonal by Löwdin's method, and our own script averages over energy, so counts and shares are approximate.", "A shell's centre is the mean energy of the middle 80% of its filled states, over all its element's atoms, and its marks are the means around their 10% and 90% points. Its count includes its share of the bonds, so a formally empty shell has one too.", "Energies are from the Fermi level, and states are counted down to −17 eV. A shell may have gaps between its marks, so its centre is a mean and needn't be a level. Weight in a distant band can pull a mark far out, and the centre too.", "Densities of states are of both spins, and are converged to about 5%, except beside narrow peaks and in dips. Those at the Fermi level are averaged over about 0.1 eV, so beside a steep edge they take in its tail.", "The rest of the states lies in shells that aren't named, such as most elements' outer s, or in no orbital, as between the atoms. Most metals' empty p shells aren't projected on, so their neighbours' counts and shares take in part of that weight.", "The d shell of Sc is wide enough to take in part of the neighbours' states, so its weight in the filled states and at the Fermi level can be too high.", "These states are calculated without spin–orbit coupling, which would split Te 5p."], "values": {"filled_shells": {"Sc 3d": {"electrons_per_atom": 1.9, "centre_eV": -2.86, "lower_mark_eV": null, "upper_mark_eV": -0.2}, "P 3p": {"electrons_per_atom": 4.1, "centre_eV": -3.53, "lower_mark_eV": -5.1, "upper_mark_eV": -2.7}, "Te 5s": {"electrons_per_atom": 1.7, "centre_eV": -12.81, "lower_mark_eV": -13.4, "upper_mark_eV": -11.8}, "Te 5p": {"electrons_per_atom": 4.7, "centre_eV": -4.47, "lower_mark_eV": -6.0, "upper_mark_eV": -3.0}}, "states_at_the_fermi_level_per_eV_per_atom": 0.62, "mean_states_per_eV_per_atom_in_ranges_from_the_fermi_level": {"−1.5 to 0 eV": 0.27, "−0.3 to 0 eV": 0.52, "0 to 0.3 eV": 0.75, "0 to 1.5 eV": 1.52}, "shares_at_the_fermi_level_percent": {"Sc 3d": 87, "Te 5p": 5, "P 3p": 1, "the rest": 7}, "states_at_the_fermi_level_per_eV_per_atom_of_its_element": {"Sc 3d": 1.08, "P 3p": 0.047, "Te 5s": 0.006, "Te 5p": 0.072}}, "structure": {"cell": {"a": 4.036, "c": 51.207}, "sites": [["Sc", "3a", 0, 0, 0], ["Sc", "6c", 0, 0, 0.1917], ["Sc", "6c", 0, 0, 0.4018], ["P", "3b", 0, 0, 0.5], ["Te", "6c", 0, 0, 0.1031], ["Te", "6c", 0, 0, 0.299]], "relaxed_in": "r²SCAN", "starting_structure": "a calculated one, made by putting other elements into a structure from the Materials Project or the Crystallography Open Database and relaxing it with the learned potential PET-OMat"}, "ground_state": {"method": "r²SCAN", "program": "our DFT code", "energy_above_hull_meV_per_atom": 72, "magnetic_order": "none"}, "notes_on_the_results": {"notes": ["Part of Sc 3d lies far down, among the s bands, which pull its lower mark down to −7.6 eV, so that isn't given as a value.", "Within 1.5 eV of the Fermi level the density of states, per eV and atom and averaged over about 0.1 eV, is highest (2.39) at the upper end of that range. Within 1.5 eV of the Fermi level it is lowest (0.012) at the lower end of that range."]}, "run_times": {"this_property": ["Our DFT code, r²SCAN single point with density of states (10 atoms, 10×10×10 k-mesh, 19×19×19 k-mesh for the density of states): 67 s on 16 vCPUs (AMD EPYC)."]}}